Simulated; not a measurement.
{"formula": "RhPdGa", "space_group": "I4mm", "property": "relaxed structure and formation energy", "method": {"name": "r²SCAN", "program": "dft", "known_error": "On alloys and other crystals with few anions or none in our tests, it missed measured formation enthalpies by 0.05 eV per atom and volumes by 1.5% on average. Its competing phases and elements may have used any of our builds. Put on one zero, their energies agreed within 0.13 meV per atom in nine of ten, but about one magnetic run in fifty ended in another state."}, "notes": ["A learned potential took the relaxation's first steps, and DFT finished it. No distortion of lower symmetry was looked for, except any that an order of spins or orbitals brings, so the crystal may be unstable against one.", "The hull is built from a list of measured and predicted phases of these elements, in the same method. Most of those were relaxed by a learned potential and then loosely by DFT, which in a few left the potential's cell as it was.", "In our tests the cohesive energies of 22 transition metals missed by 0.4 eV per atom on average, and a compound carries its elements' errors in proportion.", "The states at the Fermi level are averaged over about 0.1 eV.", "The formation energy is relative to fcc Rh, fcc Pd (ferromagnetic in r²SCAN, unlike the real metal; the moments lower that metal by about 10 meV per Pd atom) and α-Ga.", "Our list of phases has no other structure of this formula, so none was compared."], "structure": {"cell": {"a": 2.914, "c": 9.978}, "sites": [["Rh", "2a", 0, 0, 0], ["Pd", "2a", 0, 0, 0.305], ["Ga", "2a", 0, 0, 0.6456]], "relaxed_in": "r²SCAN", "before_relaxation": {"source": "a calculated one from the Alexandria database", "space_group": "I4mm", "cell": {"a": 2.961, "c": 9.979}, "sites": [["Rh", "2a", 0, 0, 0], ["Pd", "2a", 0, 0, 0.3052], ["Ga", "2a", 0, 0, 0.6453]]}}, "values": {"formation_energy_eV_per_atom": -0.483, "energy_above_hull_meV_per_atom": 83, "cohesive_energy_eV_per_atom": 4.61, "band_gap_eV": 0.0, "states_at_fermi_level_per_eV_per_atom": 0.5, "unenhanced_sommerfeld_coefficient_mJ_per_K2_per_mol_of_atoms": 1.18, "density_g_per_cm3": 10.94, "volume_Å3_per_atom": 14.12, "magnetic_order": "none", "dimensions_of_bonding": 3, "is_polar": true, "nearest_neighbours_Å": {"Rh–Ga": 2.52, "Pd–Ga": 2.6}, "neighbours": {"Rh": "4 Ga at 2.52 Å, 5 Pd (4 at 2.83 and 1 at 3.04 Å) and 4 Rh at 2.91 Å", "Pd": "4 Ga at 2.60 Å, 5 Rh (4 at 2.83 and 1 at 3.04 Å) and 4 Pd at 2.91 Å", "Ga": "4 Rh at 2.52 Å, 4 Pd at 2.60 Å and 4 Ga at 2.91 Å [distorted cuboctahedron]"}, "lowest_mixture_of_other_formulas": [{"formula": "Pd2Ga", "space_group": "Pnma", "share_of_atoms": 0.5, "formation_energy_eV_per_atom": -0.645, "structure_is_from": "the Materials Project"}, {"formula": "Rh2Ga", "space_group": "Pnma", "share_of_atoms": 0.5, "formation_energy_eV_per_atom": -0.487, "structure_is_from": "Alexandria"}], "energy_above_that_mixture_meV_per_atom": 83}, "notes_on_the_results": {"notes": ["No lower state came from starting with parallel or opposed spins."]}, "run_times": {"relaxation_and_ground_state": ["The learned potential PET-MAD, first guess at the structure, which DFT may not use (3 atoms): 16 s on 4 vCPUs (AMD EPYC).", "r²SCAN single point, 8 runs: from 7 s (3 atoms, 800 k-points, light settings) to 21 s (6 atoms, 400 k-points, spin-polarised, light settings) on 4 vCPUs (AMD EPYC), summing to 99 s.", "r²SCAN relaxation (3 atoms, 972 k-points, 6 steps): 15 s on 4 vCPUs (AMD EPYC).", "r²SCAN relaxation (3 atoms, 6,561 k-points, 6 steps): 13 s on 16 vCPUs (AMD EPYC).", "r²SCAN single point with band energies (3 atoms, 1,125 k-points, bands at 544 k-points): 17 s on 4 vCPUs (AMD EPYC).", "Together these used 13 vCPU-minutes."]}}